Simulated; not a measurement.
{"formula": "In4Se3", "space_group": "Pnnm", "property": "the elastic constants, and the bulk, shear and Young's moduli, in a hybrid", "method": {"name": "small strains in a hybrid, starting from the crystal as relaxed in B3LYP", "program": "dft", "run_in": "B3LYP", "as_run": ["The DFT code strained the relaxed crystal in B3LYP. Its stresses are corrected for a coarse k-mesh by runs of r²SCAN."], "by_quantity": ["bulk modulus: B3LYP, Hill's mean"], "in_general": "The crystal is strained slightly along each independent direction, in the hybrid that relaxed it and its own magnetic order. Each cell's atoms are relaxed on a coarse k-mesh, and r²SCAN's change of stress on a fine one corrects for that, except in a magnetic or correlated insulator, or where a strain nearly closes r²SCAN's gap. The moduli are Hill's means at 0 K. The DFT code relaxes the crystal and each strained cell's atoms, and gives the stresses. Our own scripts combine them and fit the constants."}, "notes": ["The DFT code strained the relaxed crystal in B3LYP. Its stresses are corrected for a coarse k-mesh by runs of r²SCAN."], "caution": "Some of these results are doubtful; see the notes after them.", "structure": {"cell": {"a": 12.808, "b": 17.054, "c": 4.161}, "sites": [["In", "4g", 0.044, 0.2014, 0], ["In", "4g", 0.1233, 0.4281, 0], ["In", "4g", 0.1486, 0.056, 0], ["In", "4g", 0.1488, 0.7125, 0], ["Se", "4g", 0.3488, 0.4581, 0], ["Se", "4g", 0.3517, 0.1101, 0], ["Se", "4g", 0.3434, 0.7759, 0]], "relaxed_in": "B3LYP", "starting_structure": "a calculated one from the Materials Project"}, "values": {"bulk_modulus_in_GPa": 14, "shear_modulus_in_GPa": 10, "Young's_modulus_in_GPa": 23}, "notes_on_the_results": {"notes": ["Elastic constants in GPa (atoms relaxed under strains of about 1%, x along a and y in the plane of a and b): C₁₁ = 41.9, C₁₂ = 5.2, C₁₃ = 6.3, C₂₂ = 12.9, C₂₃ = 10.0, C₃₃ = 50.3, C₄₄ = 6.0, C₅₅ = 8.8, C₆₆ = 11.2.", "A polycrystal, by Hill's mean: bulk modulus 14.0 GPa, shear modulus 9.6 GPa, Young's modulus 23.3 GPa, Poisson's ratio 0.22. The crystal is so anisotropic that the mean is only a rough guide, since Reuss's and Voigt's bounds put the bulk modulus between 11.5 and 16.5 GPa.", "Held at B3LYP's lattice and not its own, and with its atoms relaxed, r²SCAN gives a bulk modulus of 8.0 GPa and a shear modulus of 8.1 GPa."]}, "run_times": {"this_calculation": ["r²SCAN relaxation in a fixed cell for the elastic constants, 7 runs (28 atoms, 72 k-points): from 1.9 min (7 steps) to 12 min (9 steps) on 16 vCPUs, summing to 26 min.", "B3LYP relaxation in a fixed cell for the elastic constants, 3 runs (28 atoms, 4 k-points): from 45 s (6 steps) to 86 s (8 steps) on 32 vCPUs, summing to 3.5 min.", "B3LYP relaxation in a fixed cell for the elastic constants, 3 runs (28 atoms, 4 k-points): from 61 s (7 steps) to 1.9 min (6 steps) on 16 vCPUs (AMD EPYC), summing to 4.7 min.", "r²SCAN single point for the elastic constants, 6 runs (28 atoms, 4 k-points): 15 s each on 4 vCPUs (AMD EPYC), summing to 90 s.", "r²SCAN single point for the elastic constants, 6 runs (28 atoms, 72 k-points): 19 to 29 s each on 16 vCPUs (AMD EPYC), summing to 2.4 min.", "Together these used 11 vCPU-hours."]}}